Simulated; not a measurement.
{"formula": "Ba4Cu", "space_group": "I4/m", "property": "magnetic ground state among collinear orders", "method": {"name": "r²SCAN", "program": "dft", "known_error": "On metals with no moment on V to Ni or in an f shell in our tests, it told rightly whether a magnet has a net moment or is an antiferromagnet in 4 of 7, gave moments to 7 of 18 that have no magnetic order, and made weak magnets' moments several times too large. Its competing phases and elements may have used any of our builds. Put on one zero, their energies agreed within 0.13 meV per atom in nine of ten, but about one magnetic run in fifty ended in another state."}, "notes": ["The moments are spins alone, and a site's is that within a sphere whose radius is about 0.4 of its atom's shortest bond."], "caution": "Some of these results are doubtful; see the notes after them.", "values": {"magnetic_order": "antiferromagnetic", "kind_of_order_is_decided_in_this_method": false, "net_moment_μB_per_formula_unit": 0.0, "site_moments_μB": {"Ba": [0.05, -0.05], "Cu": [0.07, -0.07]}}, "structure": {"cell": {"a": 10.87, "c": 4.184}, "sites": [["Ba", "8h", 0.2529, 0.4461, 0], ["Cu", "2a", 0, 0, 0]], "relaxed_in": "r²SCAN", "starting_structure": "a guess, made by putting other elements into a known structure and scaling its cell"}, "ground_state": {"method": "r²SCAN", "program": "dft", "energy_above_hull_meV_per_atom": 61}, "notes_on_the_results": {"notes": ["By their coarse meshes of k-points, the list's energies can be several meV off.", "Another structure of this formula, one from Alexandria in space group Cmce, lies 36 meV per atom below the crystal.", "The magnetic order is undecided, since the lowest states are too close to rank with confidence. One of them has a net moment of 0.4 μB per formula unit, and the values are for another. Spins are parallel out to 4.18 Å, and opposed in all of the Cu–Cu pairs at 7.97 Å and in none at 8.37 Å. The spins form alternating (100) layers, 5.4 Å apart. Only some starts reach its moments, and DFT often gives such a metal moments that the real one lacks, so this one's may not be real.", "No state is clearly lower than this one, of those found from seven collinear starts. The list's distances and energies, per Cu, are from rougher runs with fewer k-points, on the structure relaxed from parallel spins. With the two compared states relaxed and with the full k-points, this state lies 46 meV per Cu below the state without moments."]}}